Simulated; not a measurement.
{"formula": "(C4N4S4Cl2)(PF6)", "space_group": "C2/c", "property": "Bader charges", "method": {"name": "r²SCAN+rVV10, with Bader's analysis of the density", "program": "our DFT code", "known_error": "In our tests on over 100 crystals, our DFT code's and VASP's mean charges of an element differed by 0.01 e in the median, and by about 0.3 e at most, in perchlorates, where our DFT code's match a calculation with all the electrons."}, "notes": ["Sites are numbered by element in the order of the structure's list, and are given only where an element's atoms differ by 0.05 e or more.", "A Bader charge is not an oxidation state: in a salt it's usually smaller, and in an alloy it also counts how the atoms share the space.", "Our own script averages the atoms' charges, and gives any maximum of the density on a bond between two like atoms of a non-metal or metalloid to those atoms.", "The remaining notes are on the crystal's structure and ground state.", "r²SCAN+rVV10 can choose the wrong magnetic order, or give one to a crystal that really has none."], "caution": "The crystal's structure or ground state is in some doubt; see the notes after the results.", "values": {"mean_charges_e": {"C": 0.66, "P": 4.0, "N": -0.99, "S": 0.63, "Cl": -0.11, "F": -0.83}, "charges_of_unlike_sites_e": {"C1": 0.83, "C2": 0.48, "N1": -1.33, "N2": -0.65, "S1": 0.32, "S2": 0.93}, "mean_basin_volumes_Å3": {"C": 7.4, "P": 2.1, "N": 15.4, "S": 22.8, "Cl": 28.4, "F": 14.2}}, "structure": {"cell": {"a": 11.258, "b": 12.603, "c": 10.414, "beta": 112.68}, "sites": [["C", "8f", 0.1537, 0.1022, 0.2589], ["C", "8f", 0.218, 0.14, 0.3983], ["P", "4e", 0, 0.6722, 0.25], ["N", "8f", 0.1471, 0.0005, 0.2347], ["N", "8f", 0.2209, 0.2416, 0.4327], ["S", "8f", 0.2123, 0.4592, 0.4823], ["S", "8f", 0.22, 0.0744, 0.8672], ["Cl", "8f", 0.0848, 0.1875, 0.124], ["F", "8f", 0.0581, 0.2376, 0.6807], ["F", "8f", 0.0577, 0.4187, 0.6812], ["F", "8f", 0.1331, 0.3272, 0.8875]], "relaxed_in": "r²SCAN+rVV10", "starting_structure": "a measured one from the Crystallography Open Database"}, "ground_state": {"method": "r²SCAN+rVV10", "program": "our DFT code", "energy_above_hull_meV_per_atom": 178, "magnetic_order": "ferromagnetic", "kind_of_order_is_decided_in_this_method": false}, "notes_on_the_results": {"notes": ["The basins leave out 4% of the cell, where the density is under 0.001 electrons per bohr³.", "The remaining notes are on the crystal's structure and ground state.", "Its volume ends 6% smaller than in the measured structure from which it began. The calculation leaves out thermal and zero-point expansion.", "The magnetic order is undecided, since a rougher run with opposed spins, which are slight within the atomic spheres, ended near or below parallel spins and wasn't followed up.", "In r²SCAN+rVV10, a gap as narrow as this crystal's is often half the real one, or less."]}, "run_times": {"this_property": ["Our DFT code, r²SCAN+rVV10 single point with Bader charges (42 atoms, 63 k-points, spin-polarised): 58 s on 16 vCPUs (AMD EPYC)."]}}